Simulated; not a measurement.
{"formula": "LiWSbO6", "space_group": "Pbcn", "property": "effective masses", "method": {"name": "r²SCAN without spin–orbit coupling or phonons, as the bare bands' conductivity masses, averaged over each edge's carriers at 300 K", "program": "The DFT code and BoltzTraP2 26.3.1", "known_error": "We have no test on bands as narrow as its holes', whose masses depend strongly on the functional, and whose real carriers often hop as small polarons, while in our tests the electrons' masses of 12 semiconductors were 8% off HSE06's."}, "notes": ["A carrier's mass is the harmonic mean over directions.", "The distance to the next band is the least at one k-point, among the states within 0.1 eV of the edge.", "The remaining notes are on the crystal's structure and ground state.", "In a wide-gap oxide of Ti, V, Nb, Ta, Mo or W, the gap in r²SCAN is typically 0 to 15% below the measured edge of absorption, by our tests."], "structure": {"cell": {"a": 4.683, "b": 17.485, "c": 4.992}, "sites": [["Li", "4c", 0, 0.0492, 0.25], ["W", "4c", 0, 0.3987, 0.25], ["Sb", "4c", 0, 0.7184, 0.25], ["O", "8d", 0.2047, 0.3646, 0.5584], ["O", "8d", 0.2431, 0.2933, 0.0777], ["O", "8d", 0.2475, 0.0415, 0.6047]], "relaxed_in": "r²SCAN", "starting_structure": "a calculated one from the Materials Project"}, "values": {"electron_mass_mₑ": 0.75, "electron_masses_by_direction_mₑ": {"along c": 0.42, "along a": 0.87, "along b": 2.2}, "electron_density_of_states_mass_mₑ": 0.87, "effective_density_of_conduction_states_at_300_K_per_cm3": 2e+19, "conduction_bottom_at": "Γ", "distance_to_the_next_conduction_band_eV": 0.0, "hole_mass_mₑ": 6.4, "hole_masses_by_direction_mₑ": {"along a": 3.5, "along c": 8.1, "along b": 17}, "hole_density_of_states_mass_mₑ": 7.1, "effective_density_of_valence_states_at_300_K_per_cm3": 4.7e+20, "valence_top_at": "Γ", "distance_to_the_next_valence_band_eV": 0.0}, "ground_state": {"method": "r²SCAN", "program": "dft", "energy_above_hull_meV_per_atom": 0, "magnetic_order": "none"}, "run_times": {"this_property": ["r²SCAN single point with band energies, 6 runs (36 atoms, 24 k-points): from 12 s (bands at 36 k-points) to 56 s (bands at 320 k-points) on 16 vCPUs (AMD EPYC), summing to 3.5 min.", "BoltzTraP2, band interpolation and Boltzmann transport (36 atoms, 11 bands, 517 irreducible k-points): 12 s on 4 vCPUs (Intel Xeon).", "Together these used 56 vCPU-minutes."]}}